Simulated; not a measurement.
{"formula": "LiPuO2", "space_group": "P2_1/c", "property": "magnetic ground state among collinear orders", "method": {"name": "r²SCAN", "program": "dft", "known_error": "On compounds of Ce, Yb and the actinides in our tests, it told rightly whether a magnet has a net moment or is an antiferromagnet in 29 of 41, and gave moments to 30 of 43 that have no magnetic order."}, "notes": ["The moments are spins alone, and a site's is that within a sphere whose radius is about 0.4 of its atom's shortest bond.", "A label such as O1 counts that element's sites, in the structure's order.", "The values with spin–orbit coupling rest on a further run, with no atom moved and the spins started along c. All the others leave it out. A small change in an actinide's spin doesn't show that the coupling matters little.", "A partly filled 5f shell has several states in r²SCAN, and a calculation can end in one that is up to 0.1 eV per atom above the lowest, with another gap and another ranking of the magnetic orders.", "The moments on plutonium are the spins alone, without the orbital moment, which opposes the spin and is usually as large or larger. The real moments on plutonium, and their order, may be quite different, or they may vanish. With five 5f electrons plutonium's real moment is about 1 μB at most, and with six it is zero, so a larger spin here doesn't mean a larger real moment.", "r²SCAN puts the filled 5f levels of plutonium too high and the empty ones too low, so the real gap may be much wider than r²SCAN's, as it was by 1.5 to 2 eV in our tests of three dioxides.", "With spin–orbit coupling a gap in r²SCAN is usually too narrow, so it needn't be nearer the real one than the gap without."], "caution": "Some of these results are doubtful; see the notes after them.", "structure": {"cell": {"a": 6.497, "b": 6.082, "c": 6.736, "beta": 120.62}, "sites": [["Li", "4e", 0.1833, 0.1675, 0.399], ["Pu", "4e", 0.2766, 0.6377, 0.5418], ["O", "4e", 0.0516, 0.5983, 0.7297], ["O", "4e", 0.4683, 0.1963, 0.1128]], "relaxed_in": "r²SCAN", "starting_structure": "a calculated one from the Alexandria database"}, "values": {"magnetic_order": "ferromagnetic", "kind_of_order_is_decided_in_this_method": true, "net_moment_μB_per_formula_unit": 5.0, "magnetisation_T": 1.02, "site_moments_μB": {"Pu": 4.31, "O1": -0.04, "O2": -0.05}, "with_spin_orbit": {"sizes_of_spin_moments_μB": {"Pu": 4.13}, "net_spin_moment_μB_per_formula_unit": 4.85}, "without_it_on_the_same_k_points": {"sizes_of_spin_moments_μB": {"Pu": 4.31}, "net_spin_moment_μB_per_formula_unit": 5.0}, "list_of_orders": [{"order": "parallel spins", "energy_meV_per_magnetic_atom": 0}, {"order": "spins opposed in 1/3 of the Pu–Pu pairs at 3.63 Å, none at 3.74 Å and none at 4.82 Å", "energy_meV_per_magnetic_atom": 1.7}, {"order": "spins opposed in all of the Pu–Pu pairs at 3.63 Å, none at 3.74 Å and all at 4.82 Å", "energy_meV_per_magnetic_atom": 2.8}, {"order": "spins opposed in 2/3 of the Pu–Pu pairs at 3.63 Å, none at 3.74 Å and half at 4.82 Å", "energy_meV_per_magnetic_atom": 2.9}]}, "ground_state": {"method": "r²SCAN", "program": "dft", "energy_above_hull_meV_per_atom": 39}, "notes_on_the_results": {"notes": ["By their coarse meshes of k-points, the list's energies can be several meV off.", "The pairs that O bridges at over 140° are Pu–O–Pu at 4.82 Å (160°).", "This is the lowest state found from 14 collinear starts. The list's distances and energies, per Pu, are from rougher runs with fewer k-points, on the structure relaxed from parallel spins. With the full k-points, and relaxed only where that promised a gain, the best other state lies 1.7 meV per Pu higher. The list leaves out further states, from +3.0 up."]}}